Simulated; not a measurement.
{"formula": "Sb2Se3", "space_group": "P2_1/m", "property": "Bader charges", "method": {"name": "r²SCAN+rVV10, with Bader's analysis of the density", "program": "our DFT code", "known_error": "In our tests on over 100 crystals, our DFT code's and VASP's mean charges of an element differed by 0.01 e in the median, and by about 0.3 e at most, in perchlorates, where our DFT code's match a calculation with all the electrons."}, "notes": ["Sites are numbered by element in the order of the structure's list, and are given only where an element's atoms differ by 0.05 e or more.", "A Bader charge is not an oxidation state: in a salt it's usually smaller, and in an alloy it also counts how the atoms share the space.", "Our own script averages the atoms' charges, and gives any maximum of the density on a bond between two like atoms of a non-metal or metalloid to those atoms.", "The values leave out spin–orbit coupling."], "caution": "The crystal's structure or ground state is in some doubt; see the notes after the results.", "structure": {"cell": {"a": 6.317, "b": 3.997, "c": 11.278, "beta": 97.17}, "sites": [["Sb", "2e", 0.18, 0.25, 0.1252], ["Sb", "2e", 0.2367, 0.25, 0.4706], ["Se", "2e", 0.5888, 0.25, 0.3703], ["Se", "2e", 0.7721, 0.25, 0.0504], ["Se", "2e", 0.9334, 0.25, 0.7043]], "relaxed_in": "r²SCAN+rVV10", "starting_structure": "a calculated one from the Open Quantum Materials Database"}, "values": {"mean_charges_e": {"Sb": 0.99, "Se": -0.66}, "charges_of_unlike_sites_e": {"Se1": -0.61, "Se2": -0.64, "Se3": -0.73}, "mean_basin_volumes_Å3": {"Sb": 23.3, "Se": 31.4}}, "ground_state": {"method": "r²SCAN+rVV10", "program": "our DFT code", "energy_above_hull_meV_per_atom": 43, "magnetic_order": "none"}, "notes_on_the_results": {"notes": ["The remaining notes are on the crystal's structure and ground state.", "The crystal's relaxation moved far from the starting structure.", "The crystal lies 43 meV per atom above another structure of this formula, a measured one (COD 1537807) in space group Pnma, whose strongest bonds, judged by their lengths, form chains.", "In r²SCAN+rVV10, a gap as narrow as this crystal's is often half the real one, or less."]}, "run_times": {"this_property": ["Our DFT code, r²SCAN+rVV10 single point with Bader charges (10 atoms, 144 k-points): 10 s on 16 vCPUs (AMD EPYC)."]}}